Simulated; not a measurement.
{"formula": "CaZr4O9", "space_group": "C2/m", "property": "effective masses", "method": {"name": "r²SCAN without spin–orbit coupling or phonons, as the bare bands' conductivity masses, averaged over each edge's carriers at 300 K", "program": "The DFT code and BoltzTraP2 26.3.1", "known_error": "We have no test on bands as narrow as its holes', whose masses depend strongly on the functional, and whose real carriers often hop as small polarons, while in our tests the electrons' masses of 12 semiconductors were 8% off HSE06's."}, "notes": ["A carrier's mass is the harmonic mean over directions.", "The distance to the next band is the least at one k-point, among the states within 0.1 eV of the edge.", "A density-of-states mass gives the effective density of states at 300 K, and can lie under the conductivity mass where a band isn't parabolic.", "Values are capped at 50 mₑ. A heavier mass is only rough, and the interpolation's noise can make it far too light.", "The remaining notes are on the crystal's structure and ground state.", "The gap in r²SCAN is typically 20 to 30% too narrow, by our tests."], "values": {"electron_mass_mₑ": 1.3, "electron_masses_by_direction_mₑ": {"along b": 0.55, "along c": 2.3, "normal to the bc plane": "over 50"}, "electron_density_of_states_mass_mₑ": 2.0, "effective_density_of_conduction_states_at_300_K_per_cm3": 6.9e+19, "conduction_bottom_at": "Γ", "distance_to_the_next_conduction_band_eV": 2.26, "hole_mass_mₑ": 4.8, "hole_masses_by_direction_mₑ": {"along c": 2.7, "along b": 4.0, "along a": "over 50"}, "hole_density_of_states_mass_mₑ": 3.5, "effective_density_of_valence_states_at_300_K_per_cm3": 1.6e+20, "valence_top_at": "Γ", "distance_to_the_next_valence_band_eV": 0.06}, "structure": {"cell": {"a": 32.681, "b": 3.473, "c": 6.134, "beta": 92.28}, "sites": [["Ca", "2a", 0, 0, 0], ["Ca", "2d", 0, 0.5, 0.5], ["Zr", "4i", 0.0873, 0, 0.6688], ["Zr", "4i", 0.1919, 0, 0.3962], ["Zr", "4i", 0.2934, 0, 0.1161], ["Zr", "4i", 0.3951, 0, 0.8257], ["O", "4i", 0.0263, 0, 0.6928], ["O", "4i", 0.0727, 0, 0.0606], ["O", "4i", 0.1286, 0, 0.3949], ["O", "4i", 0.182, 0, 0.7578], ["O", "4i", 0.2301, 0, 0.1196], ["O", "4i", 0.2842, 0, 0.4764], ["O", "4i", 0.3314, 0, 0.8397], ["O", "4i", 0.39, 0, 0.1828], ["O", "4i", 0.4318, 0, 0.5612]], "relaxed_in": "r²SCAN", "starting_structure": "a calculated one from the Alexandria database"}, "ground_state": {"method": "r²SCAN", "program": "dft", "energy_above_hull_meV_per_atom": 102, "magnetic_order": "none"}, "notes_on_the_results": {"notes": ["Electrons, whose edge lies at Γ: 0.55 mₑ along b, 2.28 along c and 3900 normal to the bc plane, with a harmonic mean of 1.34. Their density-of-states mass, with all bands and valleys, is 1.96 mₑ. At the edge's own wavevector, the next band lies 2.35 eV higher. Among the states within 0.1 eV of the edge, that vertical distance falls to about 2.26 eV.", "Holes, whose edge lies at Γ: 2.72 mₑ along c, 4.03 along b and 140 along a, with a harmonic mean of 4.82. Their density-of-states mass, with all bands and valleys, is 3.46 mₑ. At the edge's own wavevector, the next band lies 0.14 eV lower. Among the states within 0.1 eV of the edge, that vertical distance falls to about 0.06 eV.", "The remaining notes are on the crystal's structure and ground state.", "Another structure of this formula, one from the Materials Project in space group C2/c, lies 98 meV per atom below the crystal."]}, "run_times": {"this_property": ["r²SCAN single point with band energies, 5 runs (28 atoms, 49 k-points): from 15 s (bands at 57 k-points) to 65 s (bands at 320 k-points) on 16 vCPUs (AMD EPYC), summing to 3.0 min.", "r²SCAN single point with band energies (28 atoms, 49 k-points, bands at 1 k-point): 18 s on 4 vCPUs (AMD EPYC).", "BoltzTraP2, band interpolation and Boltzmann transport (28 atoms, 8 bands, 311 irreducible k-points): 9 s on 4 vCPUs (AMD EPYC).", "Together these used 49 vCPU-minutes."]}}